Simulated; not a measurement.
{"formula": "AgFeSe2", "space_group": "I-42d", "property": "the gap in a hybrid made for molecules, with unscreened exchange at long range", "method": {"name": "a long-range corrected hybrid, starting from the crystal as relaxed in r²SCAN", "program": "dft", "settings": {"hybrid": "LC-wPBE"}, "run_in": "LC-ωPBE", "as_run": ["The DFT code calculated the crystal as relaxed in r²SCAN, with no atom moved and in its magnetic order, in LC-ωPBE, which has no exact exchange at short range and 100% at long range, on PBE."], "in_general": "CAM-B3LYP (Yanai et al., 2004) and LC-ωPBE (Vydrov and Scuseria, 2006) lack a crystal's screening. Spin–orbit coupling and zero-point motion are left out. Allowing for those, in our tests CAM-B3LYP's gaps were 1 to 3 eV too wide in semiconductors and main-group oxides, and LC-ωPBE's 4 to 5, reaching 5 and 7 with partly filled d shells. CAM-B3LYP was within about 1 eV in alkali halides and alkaline-earth fluorides. The DFT code gives the levels and the moments. Our own scripts find the band edges, taking levels between the k-mesh's points from a like hybrid of shorter range."}, "notes": ["The DFT code calculated the crystal as relaxed in r²SCAN, with no atom moved and in its magnetic order, in LC-ωPBE, which has no exact exchange at short range and 100% at long range, on PBE."], "values": {"band_gap_by_LC-ωPBE_in_eV": 6.16}, "structure": {"cell": {"a": 5.924, "c": 10.952}, "sites": [["Ag", "4a", 0, 0, 0], ["Fe", "4b", 0, 0, 0.5], ["Se", "8d", 0.2891, 0.25, 0.125]], "relaxed_in": "r²SCAN", "starting_structure": "a calculated one from the Alexandria database"}, "notes_on_the_results": {"notes": ["Band gap (LC-ωPBE): 6.16 eV, indirect, from the zone-boundary point k = (0.5, 0.5, 0) to the zone-boundary point k = (0.5, 0, 0.5). The least direct gap is 6.30 eV, at the zone-boundary point k = (0.5, 0.5, 0). r²SCAN's own gap is 0.68 eV, from the zone-boundary point k = (0.5, 0.5, 0) to the zone-boundary point k = (0, 0, 1), and its least direct gap is 0.96 eV. Here k is in the reciprocal axes of the conventional cell.", "Moments in LC-ωPBE: Fe 3.75 (3.45 before) μB, with a net moment of 0.00 μB per formula unit."]}, "run_times": {"this_calculation": ["LC-ωPBE single point (8 atoms, 32 k-points, spin-polarised): 3.9 min on 16 vCPUs (Intel Xeon).", "The DFT code, double-range-separated hybrid single point with band energies (8 atoms, 32 k-points, bands at 5 k-points, spin-polarised): 4.2 min on 16 vCPUs (Intel Xeon).", "Together these used 2.2 vCPU-hours."]}}